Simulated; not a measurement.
{"formula": "Ag2Ga5Al5", "space_group": "C2/m", "property": "plasma frequency and Fermi velocity", "method": {"name": "r²SCAN", "program": "The DFT code and BoltzTraP2 26.3.1", "known_error": "In our tests on 28 metals, its plasma frequencies missed the measured ones by 13% in the median and were mostly too high, most of all in the magnets Fe and FeSn, at 1.7 and 2.6 times the measured."}, "notes": ["BoltzTraP2 interpolated the bands from 16502 irreducible k-points. The sums over the Fermi surface are at 300 K, without spin–orbit coupling. The plasma frequency is Drude's, unscreened. All electrons are taken to have one mean free path λ, which isn't calculated. Correlations that make electrons heavier are left out."], "structure": {"cell": {"a": 12.322, "b": 4.864, "c": 7.35, "beta": 106.18}, "sites": [["Ag", "4i", 0.3615, 0, 0.7101], ["Ga", "2a", 0, 0, 0], ["Ga", "4i", 0.1126, 0, 0.4919], ["Ga", "4i", 0.1918, 0, 0.8804], ["Al", "2d", 0, 0.5, 0.5], ["Al", "4i", 0.2691, 0, 0.3006], ["Al", "4i", 0.4173, 0, 0.0951]], "relaxed_in": "r²SCAN", "starting_structure": "a calculated one from the Alexandria database"}, "values": {"plasma_frequency_eV": 7.09, "rms_fermi_velocity_1e5_m_per_s": 9.81, "resistivity_times_mean_free_path_1e-16_ohm_m2": 10.3, "lowest_plasma_frequency_eV": 5.48, "highest_plasma_frequency_eV": 8.98, "resistivity_times_mean_free_path_along_best_axis_1e-16_ohm_m2": 7.08, "resistivity_times_mean_free_path_along_worst_axis_1e-16_ohm_m2": 15.3}, "ground_state": {"method": "r²SCAN", "program": "dft", "energy_above_hull_meV_per_atom": 135, "magnetic_order": "none"}, "notes_on_the_results": {"notes": ["The plasma frequency is 8.98 eV along b, 6.35 at 16° from a and 5.48 at 16° from the normal to the ab plane, with a root mean square of 7.09. On their own k-mesh, these sums have 0.35 states per eV and atom at the Fermi level.", "The resistivity times λ is 7.08 × 10⁻¹⁶ Ω m² along b, 11.7 at 17° from a and 15.3 at 17° from the normal to the ab plane, with a harmonic mean of 10.3."]}, "run_times": {"this_property": ["r²SCAN single point with band energies, 24 runs (12 atoms, 240 k-points): from 7 s (bands at 109 k-points) to 72 s (bands at 1,650 k-points) on 16 vCPUs, summing to 10 min.", "BoltzTraP2, band interpolation and Boltzmann transport, 4 runs (12 atoms): from 18 s (6 bands, 109 irreducible k-points) to 50 s (7 bands, 2,018 irreducible k-points) on 4 vCPUs (AMD EPYC), summing to 2.0 min.", "BoltzTraP2, band interpolation and Boltzmann transport, 2 runs (12 atoms, 7 bands): 98 s (6,161 irreducible k-points) and 16 min (16,502 irreducible k-points) on 32 vCPUs.", "Together these used 12 vCPU-hours."]}}